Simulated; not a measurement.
{"material": "amorphous Ga₂Ti₂O₇ on GaN", "family": "amorphous insulators on GaN and silicon carbide", "design": {"channel": "GaN", "host": "Ti", "guest": "Ga", "share": 0.5, "nitrogen": 0}, "what": "one periodic stack of amorphous Ga₂Ti₂O₇ and GaN(0001), with two interfaces", "formula": "Ga142Ti22H18N120O86", "method": "Quenched from the melt with the learned potential PET-MAD, and partly relaxed in r²SCAN with the channel's inner planes held. The barriers use this stack's line-up, HSE06 edges for the channel, and dielectric-dependent PBE0 edges for the vibrating glass. The channel is two mirrored halves, whose backs are capped with hydrogen and face each other across a gap.", "check_against_measurements": {"summary": "Barriers for holes were compared with 18 photoemission values from three groups, mostly of simple oxides on GaN. A change of insulator within one group's values was 0.63 eV off, against 1.03 eV for predicting no change, but among the metal oxides alone it was hardly better than predicting no change. Barriers for electrons failed the same check (1.6 eV off, no better than no change), and oxynitrides, the interface's own dipole and the other properties are unchecked.", "properties": {"barrier for holes": {"bar": "missed, with an error in a change of 0.63 eV, where 0.5 was allowed and predicting no change gives 1.03", "least_change_taken_as_resolved": "0.65 eV"}}, "failed": {"barrier for electrons": "an error in a change of 1.63 eV, against a bar of 0.50 and 1.60 for predicting no change"}}, "known_limit": "Against 12 measured cases on GaN and SiC, ten of this method's conduction edges were within about 0.8 eV, as often high as low. MgO's was about 3 eV too low, and that of an oxide of Al and Ti 1.5 eV too high. So a change in the barrier for electrons between insulators was no better than predicting none.", "caveats": ["By our own rule, a cell is partly crystallised if its cations' strongest Bragg peak is over half a perfect crystal's. Glassy ones have 0.15 to 0.4 of it, and some lie between.", "The hybrid's gaps of these glasses can miss those of real films by about 2 eV either way. Silica's is 9.9 eV against a measured 8.9 (Afanas'ev and Stesmans, 2000), and MgO's barriers on GaN are 2.3 eV for holes and 0.1 for electrons, against a measured 1.2 and 2.8 (Supardan and colleagues, 2019)."], "against_photoemission": "This very pair wasn't compared. In the check's Ga₂O₃ on GaN, the insulator's conduction edge over the channel's valence edge is 0.38 eV below one group's measured value, and the barrier for holes is within 0.1 eV of one group's measured value. In the check's TiO₂ on GaN, the insulator's conduction edge over the channel's valence edge is 0.53 eV above one group's measured value, and the barrier for holes is 0.34 eV above one group's measured value. This design may miss by another amount.", "quench_ps": 14.1, "partly_crystallised": false, "strongest_bragg_peak_of_the_cations": 0.241, "barriers_ev": {"electrons": 1.35, "holes": 0.858}, "r2scan_gap_at_one_k_point_ev": 2.411, "largest_force_left_ev_angstrom": 0.128, "structure_from_learned_potential": {"lattice_angstrom": [[9.567, 5.524, 0.0], [-9.567, 5.524, 0.0], [0.0, 0.0, 46.231]], "sites_fractional": [["Ga", 0.9996, 0.4986, 0.6073], ["Ga", 0.1664, 0.8291, 0.6063], ["Ga", 0.0036, 0.9968, 0.605], ["Ga", 0.1668, 0.3323, 0.6046], ["Ga", 0.3368, 0.6653, 0.6052], ["Ga", 0.3313, 0.1665, 0.6074], ["Ga", 0.5013, 0.4999, 0.6061], ["Ga", 0.6669, 0.8293, 0.6059], ["Ga", 0.5002, 0.9956, 0.611], ["Ga", 0.6632, 0.3274, 0.6079], ["Ga", 0.8328, 0.6597, 0.6066], ["Ga", 0.8358, 0.1651, 0.606], ["N", 0.1668, 0.663, 0.5931], ["N", 0.3355, 0.9997, 0.5947], ["N", 0.1661, 0.1653, 0.5918], ["N", 0.3346, 0.498, 0.5919], ["N", 0.5037, 0.8357, 0.5928], ["N", 0.4988, 0.331, 0.5934], ["N", 0.6679, 0.6633, 0.5926], ["N", 0.8347, 0.9975, 0.5928], ["N", 0.6651, 0.1609, 0.5945], ["N", 0.8319, 0.4924, 0.5927], ["N", 0.9985, 0.8272, 0.5925], ["N", 0.0, 0.3336, 0.5926], ["Ga", 0.1663, 0.6659, 0.5507], ["Ga", 0.3346, 0.0003, 0.5517], ["Ga", 0.1669, 0.1665, 0.5501], ["Ga", 0.3339, 0.5, 0.5502], ["Ga", 0.501, 0.8349, 0.5509], ["Ga", 0.5, 0.333, 0.551], ["Ga", 0.667, 0.6662, 0.5506], ["Ga", 0.8335, 0.9996, 0.5506], ["Ga", 0.6657, 0.1654, 0.5517], ["Ga", 0.833, 0.4986, 0.5509], ["Ga", 0.9995, 0.8321, 0.5505], ["Ga", 0.9998, 0.3337, 0.5505], ["N", 0.0, 0.5, 0.5369], ["N", 0.1667, 0.8333, 0.5369], ["N", 0.0, 0.0, 0.5369], ["N", 0.1667, 0.3333, 0.5369], ["N", 0.3333, 0.6667, 0.5369], ["N", 0.3333, 0.1667, 0.5369], ["N", 0.5, 0.5, 0.5369], ["N", 0.6667, 0.8333, 0.5369], ["N", 0.5, 0.0, 0.5369], ["N", 0.6667, 0.3333, 0.5369], ["N", 0.8333, 0.6667, 0.5369], ["N", 0.8333, 0.1667, 0.5369], ["Ga", 0.0, 0.5, 0.4945], ["Ga", 0.1667, 0.8333, 0.4945], ["Ga", 0.0, 0.0, 0.4945], ["Ga", 0.1667, 0.3333, 0.4945], ["Ga", 0.3333, 0.6667, 0.4945], ["Ga", 0.3333, 0.1667, 0.4945], ["Ga", 0.5, 0.5, 0.4945], ["Ga", 0.6667, 0.8333, 0.4945], ["Ga", 0.5, 0.0, 0.4945], ["Ga", 0.6667, 0.3333, 0.4945], ["Ga", 0.8333, 0.6667, 0.4945], ["Ga", 0.8333, 0.1667, 0.4945], ["N", 0.1667, 0.6667, 0.4807], ["N", 0.3333, 1.0, 0.4807], ["N", 0.1667, 0.1667, 0.4807], ["N", 0.3333, 0.5, 0.4807], ["N", 0.5, 0.8333, 0.4807], ["N", 0.5, 0.3333, 0.4807], ["N", 0.6667, 0.6667, 0.4807], ["N", 0.8333, 1.0, 0.4807], ["N", 0.6667, 0.1667, 0.4807], ["N", 0.8333, 0.5, 0.4807], ["N", 0.0, 0.8333, 0.4807], ["N", 1.0, 0.3333, 0.4807], ["Ga", 0.1667, 0.6667, 0.4384], ["Ga", 0.3333, 1.0, 0.4384], ["Ga", 0.1667, 0.1667, 0.4384], ["Ga", 0.3333, 0.5, 0.4384], ["Ga", 0.5, 0.8333, 0.4384], ["Ga", 0.5, 0.3333, 0.4384], ["Ga", 0.6667, 0.6667, 0.4384], ["Ga", 0.8333, 1.0, 0.4384], ["Ga", 0.6667, 0.1667, 0.4384], ["Ga", 0.8333, 0.5, 0.4384], ["Ga", 0.0, 0.8333, 0.4384], ["Ga", 1.0, 0.3333, 0.4384], ["N", 0.0, 0.5, 0.4245], ["N", 0.1667, 0.8333, 0.4245], ["N", 0.0, 0.0, 0.4245], ["N", 0.1667, 0.3333, 0.4245], ["N", 0.3333, 0.6667, 0.4245], ["N", 0.3333, 0.1667, 0.4245], ["N", 0.5, 0.5, 0.4245], ["N", 0.6667, 0.8333, 0.4245], ["N", 0.5, 0.0, 0.4245], ["N", 0.6667, 0.3333, 0.4245], ["N", 0.8333, 0.6667, 0.4245], ["N", 0.8333, 0.1667, 0.4245], ["Ga", 0.0, 0.5, 0.3822], ["Ga", 0.1667, 0.8333, 0.3822], ["Ga", 0.0, 0.0, 0.3822], ["Ga", 0.1667, 0.3333, 0.3822], ["Ga", 0.3333, 0.6667, 0.3822], ["Ga", 0.3333, 0.1667, 0.3822], ["Ga", 0.5, 0.5, 0.3822], ["Ga", 0.6667, 0.8333, 0.3822], ["Ga", 0.5, 0.0, 0.3822], ["Ga", 0.6667, 0.3333, 0.3822], ["Ga", 0.8333, 0.6667, 0.3822], ["Ga", 0.8333, 0.1667, 0.3822], ["N", 0.1667, 0.6667, 0.3683], ["N", 0.3333, 1.0, 0.3683], ["N", 0.1667, 0.1667, 0.3683], ["N", 0.3333, 0.5, 0.3683], ["N", 0.5, 0.8333, 0.3683], ["N", 0.5, 0.3333, 0.3683], ["N", 0.6667, 0.6667, 0.3683], ["N", 0.8333, 1.0, 0.3683], ["N", 0.6667, 0.1667, 0.3683], ["N", 0.8333, 0.5, 0.3683], ["N", 0.0, 0.8333, 0.3683], ["N", 1.0, 0.3333, 0.3683], ["H", 0.3333, 1.0, 0.3463], ["H", 0.1667, 0.1667, 0.3463], ["H", 0.3333, 0.5, 0.3463], ["H", 0.5, 0.8333, 0.3463], ["H", 0.6667, 0.6667, 0.3463], ["H", 0.6667, 0.1667, 0.3463], ["H", 0.8333, 0.5, 0.3463], ["H", 0.0, 0.8333, 0.3463], ["H", 1.0, 0.3333, 0.3463], ["Ga", 0.9958, 0.4978, 0.002], ["Ga", 0.1702, 0.8361, 0.9989], ["Ga", 0.0027, 0.001, 0.9984], ["Ga", 0.1654, 0.3347, 0.0009], ["Ga", 0.3363, 0.6689, 0.0002], ["Ga", 0.3382, 0.1685, 0.9982], ["Ga", 0.4983, 0.499, 0.9995], ["Ga", 0.668, 0.8346, 0.0018], ["Ga", 0.5002, 0.0019, 0.0028], ["Ga", 0.6691, 0.3374, 0.0017], ["Ga", 0.8308, 0.6661, 0.0006], ["Ga", 0.832, 0.1663, 0.0011], ["N", 0.1667, 0.6663, 0.013], ["N", 0.333, 0.0023, 0.0143], ["N", 0.1703, 0.1685, 0.0124], ["N", 0.3336, 0.5009, 0.0134], ["N", 0.5018, 0.8343, 0.0152], ["N", 0.4997, 0.3351, 0.0143], ["N", 0.6636, 0.6658, 0.0138], ["N", 0.8369, 0.002, 0.0139], ["N", 0.6682, 0.1698, 0.0145], ["N", 0.8335, 0.5039, 0.0155], ["N", 0.0013, 0.833, 0.0129], ["N", 0.9977, 0.3313, 0.0151], ["Ga", 0.1669, 0.6671, 0.0558], ["Ga", 0.3328, 0.0006, 0.0562], ["Ga", 0.1674, 0.1666, 0.0553], ["Ga", 0.3338, 0.5003, 0.056], ["Ga", 0.5002, 0.8331, 0.0568], ["Ga", 0.4994, 0.3334, 0.0561], ["Ga", 0.6661, 0.666, 0.0562], ["Ga", 0.8346, 0.0006, 0.0562], ["Ga", 0.6674, 0.1674, 0.0567], ["Ga", 0.8333, 0.5007, 0.057], ["Ga", 0.0005, 0.8334, 0.0555], ["Ga", 0.9996, 0.3328, 0.0567], ["N", 0.0, 0.5, 0.07], ["N", 0.1667, 0.8333, 0.07], ["N", 0.0, 0.0, 0.07], ["N", 0.1667, 0.3333, 0.07], ["N", 0.3333, 0.6667, 0.07], ["N", 0.3333, 0.1667, 0.07], ["N", 0.5, 0.5, 0.07], ["N", 0.6667, 0.8333, 0.07], ["N", 0.5, 0.0, 0.07], ["N", 0.6667, 0.3333, 0.07], ["N", 0.8333, 0.6667, 0.07], ["N", 0.8333, 0.1667, 0.07], ["Ga", 0.0, 0.5, 0.1124], ["Ga", 0.1667, 0.8333, 0.1124], ["Ga", 0.0, 0.0, 0.1124], ["Ga", 0.1667, 0.3333, 0.1124], ["Ga", 0.3333, 0.6667, 0.1124], ["Ga", 0.3333, 0.1667, 0.1124], ["Ga", 0.5, 0.5, 0.1124], ["Ga", 0.6667, 0.8333, 0.1124], ["Ga", 0.5, 0.0, 0.1124], ["Ga", 0.6667, 0.3333, 0.1124], ["Ga", 0.8333, 0.6667, 0.1124], ["Ga", 0.8333, 0.1667, 0.1124], ["N", 0.1667, 0.6667, 0.1262], ["N", 0.3333, 1.0, 0.1262], ["N", 0.1667, 0.1667, 0.1262], ["N", 0.3333, 0.5, 0.1262], ["N", 0.5, 0.8333, 0.1262], ["N", 0.5, 0.3333, 0.1262], ["N", 0.6667, 0.6667, 0.1262], ["N", 0.8333, 1.0, 0.1262], ["N", 0.6667, 0.1667, 0.1262], ["N", 0.8333, 0.5, 0.1262], ["N", 0.0, 0.8333, 0.1262], ["N", 1.0, 0.3333, 0.1262], ["Ga", 0.1667, 0.6667, 0.1685], ["Ga", 0.3333, 1.0, 0.1685], ["Ga", 0.1667, 0.1667, 0.1685], ["Ga", 0.3333, 0.5, 0.1685], ["Ga", 0.5, 0.8333, 0.1685], ["Ga", 0.5, 0.3333, 0.1685], ["Ga", 0.6667, 0.6667, 0.1685], ["Ga", 0.8333, 1.0, 0.1685], ["Ga", 0.6667, 0.1667, 0.1685], ["Ga", 0.8333, 0.5, 0.1685], ["Ga", 0.0, 0.8333, 0.1685], ["Ga", 1.0, 0.3333, 0.1685], ["N", 0.0, 0.5, 0.1824], ["N", 0.1667, 0.8333, 0.1824], ["N", 0.0, 0.0, 0.1824], ["N", 0.1667, 0.3333, 0.1824], ["N", 0.3333, 0.6667, 0.1824], ["N", 0.3333, 0.1667, 0.1824], ["N", 0.5, 0.5, 0.1824], ["N", 0.6667, 0.8333, 0.1824], ["N", 0.5, 0.0, 0.1824], ["N", 0.6667, 0.3333, 0.1824], ["N", 0.8333, 0.6667, 0.1824], ["N", 0.8333, 0.1667, 0.1824], ["Ga", 0.0, 0.5, 0.2247], ["Ga", 0.1667, 0.8333, 0.2247], ["Ga", 0.0, 0.0, 0.2247], ["Ga", 0.1667, 0.3333, 0.2247], ["Ga", 0.3333, 0.6667, 0.2247], ["Ga", 0.3333, 0.1667, 0.2247], ["Ga", 0.5, 0.5, 0.2247], ["Ga", 0.6667, 0.8333, 0.2247], ["Ga", 0.5, 0.0, 0.2247], ["Ga", 0.6667, 0.3333, 0.2247], ["Ga", 0.8333, 0.6667, 0.2247], ["Ga", 0.8333, 0.1667, 0.2247], ["N", 0.1667, 0.6667, 0.2386], ["N", 0.3333, 1.0, 0.2386], ["N", 0.1667, 0.1667, 0.2386], ["N", 0.3333, 0.5, 0.2386], ["N", 0.5, 0.8333, 0.2386], ["N", 0.5, 0.3333, 0.2386], ["N", 0.6667, 0.6667, 0.2386], ["N", 0.8333, 1.0, 0.2386], ["N", 0.6667, 0.1667, 0.2386], ["N", 0.8333, 0.5, 0.2386], ["N", 0.0, 0.8333, 0.2386], ["N", 1.0, 0.3333, 0.2386], ["H", 0.3333, 1.0, 0.2606], ["H", 0.1667, 0.1667, 0.2606], ["H", 0.3333, 0.5, 0.2606], ["H", 0.5, 0.8333, 0.2606], ["H", 0.6667, 0.6667, 0.2606], ["H", 0.6667, 0.1667, 0.2606], ["H", 0.8333, 0.5, 0.2606], ["H", 0.0, 0.8333, 0.2606], ["H", 1.0, 0.3333, 0.2606], ["O", 0.8527, 0.8968, 0.9101], ["O", 0.9216, 0.8695, 0.7418], ["O", 0.4747, 0.7099, 0.8021], ["O", 0.296, 0.1747, 0.6465], ["O", 0.7435, 0.2205, 0.8143], ["O", 0.517, 0.719, 0.6934], ["Ga", 0.1995, 0.3606, 0.7229], ["O", 0.2728, 0.4495, 0.7577], ["O", 0.7516, 0.7161, 0.8059], ["O", 0.6894, 0.8503, 0.9615], ["Ga", 0.8573, 0.4894, 0.7655], ["O", 0.6255, 0.6568, 0.9092], ["O", 0.8708, 0.3234, 0.7564], ["O", 0.1353, 0.0723, 0.7028], ["O", 0.6998, 0.4316, 0.9123], ["O", 0.1354, 0.351, 0.962], ["O", 0.3684, 0.6872, 0.6436], ["Ti", 0.989, 0.3235, 0.9421], ["O", 0.234, 0.761, 0.911], ["Ga", 0.3111, 0.853, 0.8439], ["O", 0.4891, 0.4819, 0.9584], ["O", 0.4878, 0.2344, 0.8065], ["O", 0.1732, 0.3504, 0.6449], ["O", 0.2442, 0.7106, 0.6911], ["Ti", 0.6077, 0.4764, 0.8746], ["O", 0.8211, 0.5148, 0.8054], ["O", 0.9626, 0.1876, 0.7962], ["Ga", 0.3067, 0.0981, 0.8117], ["O", 0.8056, 0.0695, 0.7434], ["Ti", 0.1724, 0.5721, 0.8959], ["O", 0.0086, 0.9892, 0.6453], ["Ga", 0.5881, 0.6796, 0.8263], ["O", 0.1506, 0.8239, 0.6458], ["O", 0.1395, 0.9874, 0.9068], ["Ti", 0.7974, 0.1534, 0.781], ["Ti", 0.1446, 0.2819, 0.786], ["O", 0.8042, 0.6136, 0.7479], ["O", 0.5382, 0.9043, 0.9163], ["O", 0.7743, 0.6334, 0.8634], ["O", 0.8349, 0.1244, 0.8611], ["Ga", 0.0145, 0.3364, 0.6624], ["O", 0.6429, 0.783, 0.7496], ["O", 0.0513, 0.613, 0.7631], ["O", 0.0332, 0.8146, 0.6912], ["O", 0.696, 0.9697, 0.8017], ["O", 0.1395, 0.1772, 0.8657], ["Ti", 0.8646, 0.7007, 0.7117], ["O", 0.0119, 0.9821, 0.9597], ["Ga", 0.1191, 0.8309, 0.9261], ["Ga", 0.448, 0.5331, 0.9214], ["Ga", 0.8539, 0.2346, 0.7208], ["O", 0.499, 0.981, 0.6516], ["O", 0.9973, 0.4881, 0.6486], ["Ga", 0.3158, 0.602, 0.78], ["O", 0.3273, 0.0216, 0.6855], ["O", 0.8046, 0.6493, 0.9606], ["Ti", 0.6744, 0.3385, 0.8169], ["O", 0.7634, 0.7794, 0.6965], ["Ga", 0.6668, 0.9944, 0.945], ["O", 0.2174, 0.8544, 0.9598], ["Ga", 0.0227, 0.0489, 0.9238], ["Ga", 0.7998, 0.805, 0.8749], ["Ti", 0.5494, 0.1016, 0.6883], ["Ga", 0.7789, 0.753, 0.7674], ["Ti", 0.5079, 0.1829, 0.7649], ["O", 0.265, 0.9938, 0.8469], ["O", 0.2397, 0.7345, 0.8116], ["Ga", 0.9769, 0.043, 0.7272], ["O", 0.2676, 0.6843, 0.8619], ["Ti", 0.9142, 0.6989, 0.8267], ["O", 0.3404, 0.1796, 0.7564], ["Ga", 0.0798, 0.6768, 0.6751], ["Ti", 0.4791, 0.9008, 0.7907], ["Ti", 0.8461, 0.5166, 0.936], ["Ti", 0.1331, 0.5597, 0.8342], ["Ga", 0.6136, 0.648, 0.6717], ["O", 0.0004, 0.4527, 0.914], ["O", 0.8751, 0.1644, 0.6455], ["O", 0.4531, 0.3779, 0.9053], ["O", 0.5134, 0.9953, 0.9635], ["Ti", 0.6905, 0.0044, 0.84], ["O", 0.0034, 0.2012, 0.9136], ["O", 0.6725, 0.3649, 0.9626], ["O", 0.646, 0.311, 0.6477], ["O", 0.2927, 0.5349, 0.9115], ["Ti", 0.5189, 0.3393, 0.9407], ["O", 0.0331, 0.333, 0.7023], ["Ga", 0.7545, 0.7569, 0.938], ["O", 0.7346, 0.2428, 0.694], ["O", 0.5861, 0.0601, 0.7687], ["O", 0.6598, 0.3469, 0.768], ["O", 0.1995, 0.9012, 0.742], ["O", 0.0099, 0.6159, 0.8432], ["O", 0.6962, 0.8262, 0.6455], ["O", 0.3816, 0.1922, 0.9588], ["O", 0.9156, 0.5587, 0.6971], ["O", 0.8523, 0.0324, 0.697], ["O", 0.9538, 0.6791, 0.9176], ["O", 0.0958, 0.2045, 0.7469], ["Ti", 0.2841, 0.0669, 0.7248], ["O", 0.5127, 0.5236, 0.849], ["Ga", 0.0174, 0.2346, 0.8722], ["O", 0.2066, 0.1851, 0.805], ["Ti", 0.1719, 0.7863, 0.7738], ["O", 0.6732, 0.8336, 0.8529], ["O", 0.3493, 0.9783, 0.7904], ["O", 0.094, 0.4264, 0.8642], ["O", 0.9629, 0.8692, 0.8518], ["O", 0.8162, 0.6127, 0.6451], ["Ti", 0.6713, 0.8726, 0.7168], ["Ga", 0.1261, 0.0108, 0.8665], ["Ga", 0.8521, 0.9886, 0.6593], ["O", 0.4915, 0.1457, 0.7231], ["O", 0.8227, 0.1576, 0.9588], ["O", 0.4899, 0.5006, 0.6465], ["O", 0.671, 0.5284, 0.6921], ["O", 0.3493, 0.7705, 0.7634], ["O", 0.3686, 0.6954, 0.9608], ["O", 0.3327, 0.3742, 0.6996], ["Ga", 0.3264, 0.344, 0.662], ["O", 0.499, 0.9498, 0.8348], ["O", 0.9448, 0.4547, 0.9637], ["Ti", 0.763, 0.4662, 0.67], ["O", 0.0393, 0.8002, 0.7992], ["Ti", 0.4124, 0.7916, 0.6749], ["Ti", 0.1587, 0.9809, 0.6694], ["Ti", 0.3807, 0.8343, 0.9396], ["O", 0.1758, 0.4628, 0.8053], ["O", 0.5573, 0.955, 0.7038], ["O", 0.6386, 0.3544, 0.8543]]}, "structure_after_r2scan": {"lattice_angstrom": [[9.567, 5.524, 0.0], [-9.567, 5.524, 0.0], [0.0, 0.0, 46.231]], "sites_fractional": [["Ga", 0.9992, 0.4984, 0.6072], ["Ga", 0.1656, 0.8288, 0.6062], ["Ga", 0.0031, 0.9968, 0.605], ["Ga", 0.1663, 0.3321, 0.6047], ["Ga", 0.3359, 0.6648, 0.6053], ["Ga", 0.331, 0.1664, 0.6074], ["Ga", 0.5008, 0.4995, 0.6061], ["Ga", 0.6664, 0.8288, 0.6061], ["Ga", 0.4994, 0.9948, 0.6108], ["Ga", 0.6631, 0.3271, 0.6077], ["Ga", 0.8326, 0.6595, 0.6065], ["Ga", 0.8351, 0.1646, 0.606], ["N", 0.1663, 0.663, 0.593], ["N", 0.3349, 0.9994, 0.5947], ["N", 0.1657, 0.1653, 0.5918], ["N", 0.3342, 0.4978, 0.5919], ["N", 0.503, 0.8348, 0.5929], ["N", 0.4987, 0.3309, 0.5933], ["N", 0.6675, 0.6631, 0.5927], ["N", 0.8344, 0.9972, 0.5928], ["N", 0.6648, 0.1604, 0.5944], ["N", 0.8316, 0.4922, 0.5926], ["N", 0.9981, 0.8275, 0.5924], ["N", 0.9996, 0.3332, 0.5926], ["Ga", 0.1662, 0.6659, 0.5508], ["Ga", 0.3345, 0.0004, 0.5517], ["Ga", 0.1669, 0.1666, 0.5502], ["Ga", 0.3338, 0.5, 0.5502], ["Ga", 0.5009, 0.8349, 0.551], ["Ga", 0.4999, 0.333, 0.5511], ["Ga", 0.6669, 0.6662, 0.5506], ["Ga", 0.8334, 0.9997, 0.5507], ["Ga", 0.6656, 0.1653, 0.5517], ["Ga", 0.833, 0.4986, 0.5509], ["Ga", 0.9994, 0.8321, 0.5505], ["Ga", 0.9998, 0.3338, 0.5506], ["N", 0.0, 0.5, 0.5369], ["N", 0.1667, 0.8333, 0.5369], ["N", 0.0, 0.0, 0.5369], ["N", 0.1667, 0.3333, 0.5369], ["N", 0.3333, 0.6667, 0.5369], ["N", 0.3333, 0.1667, 0.5369], ["N", 0.5, 0.5, 0.5369], ["N", 0.6667, 0.8333, 0.5369], ["N", 0.5, 0.0, 0.5369], ["N", 0.6667, 0.3333, 0.5369], ["N", 0.8333, 0.6667, 0.5369], ["N", 0.8333, 0.1667, 0.5369], ["Ga", 0.0, 0.5, 0.4945], ["Ga", 0.1667, 0.8333, 0.4945], ["Ga", 0.0, 0.0, 0.4945], ["Ga", 0.1667, 0.3333, 0.4945], ["Ga", 0.3333, 0.6667, 0.4945], ["Ga", 0.3333, 0.1667, 0.4945], ["Ga", 0.5, 0.5, 0.4945], ["Ga", 0.6667, 0.8333, 0.4945], ["Ga", 0.5, 0.0, 0.4945], ["Ga", 0.6667, 0.3333, 0.4945], ["Ga", 0.8333, 0.6667, 0.4945], ["Ga", 0.8333, 0.1667, 0.4945], ["N", 0.1667, 0.6667, 0.4807], ["N", 0.3333, 1.0, 0.4807], ["N", 0.1667, 0.1667, 0.4807], ["N", 0.3333, 0.5, 0.4807], ["N", 0.5, 0.8333, 0.4807], ["N", 0.5, 0.3333, 0.4807], ["N", 0.6667, 0.6667, 0.4807], ["N", 0.8333, 1.0, 0.4807], ["N", 0.6667, 0.1667, 0.4807], ["N", 0.8333, 0.5, 0.4807], ["N", 0.0, 0.8333, 0.4807], ["N", 1.0, 0.3333, 0.4807], ["Ga", 0.1667, 0.6667, 0.4384], ["Ga", 0.3333, 1.0, 0.4384], ["Ga", 0.1667, 0.1667, 0.4384], ["Ga", 0.3333, 0.5, 0.4384], ["Ga", 0.5, 0.8333, 0.4384], ["Ga", 0.5, 0.3333, 0.4384], ["Ga", 0.6667, 0.6667, 0.4384], ["Ga", 0.8333, 1.0, 0.4384], ["Ga", 0.6667, 0.1667, 0.4384], ["Ga", 0.8333, 0.5, 0.4384], ["Ga", 0.0, 0.8333, 0.4384], ["Ga", 1.0, 0.3333, 0.4384], ["N", 0.0, 0.5, 0.4245], ["N", 0.1667, 0.8333, 0.4245], ["N", 0.0, 0.0, 0.4245], ["N", 0.1667, 0.3333, 0.4245], ["N", 0.3333, 0.6667, 0.4245], ["N", 0.3333, 0.1667, 0.4245], ["N", 0.5, 0.5, 0.4245], ["N", 0.6667, 0.8333, 0.4245], ["N", 0.5, 0.0, 0.4245], ["N", 0.6667, 0.3333, 0.4245], ["N", 0.8333, 0.6667, 0.4245], ["N", 0.8333, 0.1667, 0.4245], ["Ga", 0.0, 0.5, 0.3822], ["Ga", 0.1667, 0.8333, 0.3822], ["Ga", 0.0, 0.0, 0.3822], ["Ga", 0.1667, 0.3333, 0.3822], ["Ga", 0.3333, 0.6667, 0.3822], ["Ga", 0.3333, 0.1667, 0.3822], ["Ga", 0.5, 0.5, 0.3822], ["Ga", 0.6667, 0.8333, 0.3822], ["Ga", 0.5, 0.0, 0.3822], ["Ga", 0.6667, 0.3333, 0.3822], ["Ga", 0.8333, 0.6667, 0.3822], ["Ga", 0.8333, 0.1667, 0.3822], ["N", 0.1667, 0.6667, 0.3683], ["N", 0.3333, 1.0, 0.3683], ["N", 0.1667, 0.1667, 0.3683], ["N", 0.3333, 0.5, 0.3683], ["N", 0.5, 0.8333, 0.3683], ["N", 0.5, 0.3333, 0.3683], ["N", 0.6667, 0.6667, 0.3683], ["N", 0.8333, 1.0, 0.3683], ["N", 0.6667, 0.1667, 0.3683], ["N", 0.8333, 0.5, 0.3683], ["N", 0.0, 0.8333, 0.3683], ["N", 1.0, 0.3333, 0.3683], ["H", 0.3333, 1.0, 0.3463], ["H", 0.1667, 0.1667, 0.3463], ["H", 0.3333, 0.5, 0.3463], ["H", 0.5, 0.8333, 0.3463], ["H", 0.6667, 0.6667, 0.3463], ["H", 0.6667, 0.1667, 0.3463], ["H", 0.8333, 0.5, 0.3463], ["H", 0.0, 0.8333, 0.3463], ["H", 1.0, 0.3333, 0.3463], ["Ga", 0.9954, 0.4987, 0.0017], ["Ga", 0.1704, 0.8378, 0.9988], ["Ga", 0.0028, 0.0025, 0.998], ["Ga", 0.165, 0.3362, 0.0007], ["Ga", 0.3362, 0.6705, 0.0003], ["Ga", 0.3387, 0.1705, 0.9982], ["Ga", 0.4988, 0.5009, 0.9993], ["Ga", 0.6683, 0.8362, 0.0017], ["Ga", 0.5, 0.0032, 0.0026], ["Ga", 0.6689, 0.339, 0.0015], ["Ga", 0.8314, 0.6676, 0.0005], ["Ga", 0.8321, 0.1681, 0.0007], ["N", 0.1664, 0.6677, 0.013], ["N", 0.3332, 0.0038, 0.0142], ["N", 0.1701, 0.1697, 0.0122], ["N", 0.3337, 0.5023, 0.0133], ["N", 0.5022, 0.8359, 0.0152], ["N", 0.5001, 0.337, 0.0143], ["N", 0.6643, 0.6674, 0.0138], ["N", 0.8373, 0.0039, 0.0138], ["N", 0.6684, 0.1713, 0.0144], ["N", 0.8334, 0.5051, 0.0155], ["N", 0.0018, 0.8349, 0.0128], ["N", 0.9973, 0.3326, 0.015], ["Ga", 0.1668, 0.6672, 0.0557], ["Ga", 0.3328, 0.0009, 0.0561], ["Ga", 0.1674, 0.1667, 0.0552], ["Ga", 0.3338, 0.5004, 0.0559], ["Ga", 0.5003, 0.8333, 0.0567], ["Ga", 0.4994, 0.3335, 0.056], ["Ga", 0.666, 0.6661, 0.0561], ["Ga", 0.8347, 0.0009, 0.056], ["Ga", 0.6674, 0.1677, 0.0565], ["Ga", 0.8332, 0.5009, 0.0568], ["Ga", 0.0006, 0.8336, 0.0554], ["Ga", 0.9995, 0.3329, 0.0567], ["N", 0.0, 0.5, 0.07], ["N", 0.1667, 0.8333, 0.07], ["N", 0.0, 0.0, 0.07], ["N", 0.1667, 0.3333, 0.07], ["N", 0.3333, 0.6667, 0.07], ["N", 0.3333, 0.1667, 0.07], ["N", 0.5, 0.5, 0.07], ["N", 0.6667, 0.8333, 0.07], ["N", 0.5, 0.0, 0.07], ["N", 0.6667, 0.3333, 0.07], ["N", 0.8333, 0.6667, 0.07], ["N", 0.8333, 0.1667, 0.07], ["Ga", 0.0, 0.5, 0.1124], ["Ga", 0.1667, 0.8333, 0.1124], ["Ga", 0.0, 0.0, 0.1124], ["Ga", 0.1667, 0.3333, 0.1124], ["Ga", 0.3333, 0.6667, 0.1124], ["Ga", 0.3333, 0.1667, 0.1124], ["Ga", 0.5, 0.5, 0.1124], ["Ga", 0.6667, 0.8333, 0.1124], ["Ga", 0.5, 0.0, 0.1124], ["Ga", 0.6667, 0.3333, 0.1124], ["Ga", 0.8333, 0.6667, 0.1124], ["Ga", 0.8333, 0.1667, 0.1124], ["N", 0.1667, 0.6667, 0.1262], ["N", 0.3333, 1.0, 0.1262], ["N", 0.1667, 0.1667, 0.1262], ["N", 0.3333, 0.5, 0.1262], ["N", 0.5, 0.8333, 0.1262], ["N", 0.5, 0.3333, 0.1262], ["N", 0.6667, 0.6667, 0.1262], ["N", 0.8333, 1.0, 0.1262], ["N", 0.6667, 0.1667, 0.1262], ["N", 0.8333, 0.5, 0.1262], ["N", 0.0, 0.8333, 0.1262], ["N", 1.0, 0.3333, 0.1262], ["Ga", 0.1667, 0.6667, 0.1685], ["Ga", 0.3333, 1.0, 0.1685], ["Ga", 0.1667, 0.1667, 0.1685], ["Ga", 0.3333, 0.5, 0.1685], ["Ga", 0.5, 0.8333, 0.1685], ["Ga", 0.5, 0.3333, 0.1685], ["Ga", 0.6667, 0.6667, 0.1685], ["Ga", 0.8333, 1.0, 0.1685], ["Ga", 0.6667, 0.1667, 0.1685], ["Ga", 0.8333, 0.5, 0.1685], ["Ga", 0.0, 0.8333, 0.1685], ["Ga", 1.0, 0.3333, 0.1685], ["N", 0.0, 0.5, 0.1824], ["N", 0.1667, 0.8333, 0.1824], ["N", 0.0, 0.0, 0.1824], ["N", 0.1667, 0.3333, 0.1824], ["N", 0.3333, 0.6667, 0.1824], ["N", 0.3333, 0.1667, 0.1824], ["N", 0.5, 0.5, 0.1824], ["N", 0.6667, 0.8333, 0.1824], ["N", 0.5, 0.0, 0.1824], ["N", 0.6667, 0.3333, 0.1824], ["N", 0.8333, 0.6667, 0.1824], ["N", 0.8333, 0.1667, 0.1824], ["Ga", 0.0, 0.5, 0.2247], ["Ga", 0.1667, 0.8333, 0.2247], ["Ga", 0.0, 0.0, 0.2247], ["Ga", 0.1667, 0.3333, 0.2247], ["Ga", 0.3333, 0.6667, 0.2247], ["Ga", 0.3333, 0.1667, 0.2247], ["Ga", 0.5, 0.5, 0.2247], ["Ga", 0.6667, 0.8333, 0.2247], ["Ga", 0.5, 0.0, 0.2247], ["Ga", 0.6667, 0.3333, 0.2247], ["Ga", 0.8333, 0.6667, 0.2247], ["Ga", 0.8333, 0.1667, 0.2247], ["N", 0.1667, 0.6667, 0.2386], ["N", 0.3333, 1.0, 0.2386], ["N", 0.1667, 0.1667, 0.2386], ["N", 0.3333, 0.5, 0.2386], ["N", 0.5, 0.8333, 0.2386], ["N", 0.5, 0.3333, 0.2386], ["N", 0.6667, 0.6667, 0.2386], ["N", 0.8333, 1.0, 0.2386], ["N", 0.6667, 0.1667, 0.2386], ["N", 0.8333, 0.5, 0.2386], ["N", 0.0, 0.8333, 0.2386], ["N", 1.0, 0.3333, 0.2386], ["H", 0.3333, 1.0, 0.2606], ["H", 0.1667, 0.1667, 0.2606], ["H", 0.3333, 0.5, 0.2606], ["H", 0.5, 0.8333, 0.2606], ["H", 0.6667, 0.6667, 0.2606], ["H", 0.6667, 0.1667, 0.2606], ["H", 0.8333, 0.5, 0.2606], ["H", 0.0, 0.8333, 0.2606], ["H", 1.0, 0.3333, 0.2606], ["O", 0.855, 0.903, 0.9093], ["O", 0.9175, 0.8671, 0.7417], ["O", 0.4725, 0.7074, 0.8021], ["O", 0.2967, 0.1743, 0.6465], ["O", 0.7379, 0.2167, 0.8141], ["O", 0.5142, 0.7174, 0.6933], ["Ga", 0.197, 0.3574, 0.7226], ["O", 0.2673, 0.4456, 0.7574], ["O", 0.7496, 0.7146, 0.8055], ["O", 0.6878, 0.852, 0.9615], ["Ga", 0.8511, 0.4846, 0.7654], ["O", 0.6323, 0.6644, 0.9097], ["O", 0.8658, 0.3199, 0.7562], ["O", 0.1361, 0.0702, 0.7027], ["O", 0.6991, 0.4306, 0.912], ["O", 0.1326, 0.3496, 0.962], ["O", 0.3633, 0.6832, 0.6437], ["Ti", 0.9881, 0.3257, 0.9418], ["O", 0.2316, 0.7605, 0.9111], ["Ga", 0.3094, 0.8538, 0.8435], ["O", 0.4916, 0.4856, 0.9584], ["O", 0.4821, 0.2287, 0.806], ["O", 0.1717, 0.3486, 0.645], ["O", 0.2419, 0.7118, 0.6912], ["Ti", 0.6034, 0.4711, 0.8737], ["O", 0.8132, 0.5112, 0.8052], ["O", 0.959, 0.1887, 0.7966], ["Ga", 0.2994, 0.0932, 0.8104], ["O", 0.7985, 0.0662, 0.7434], ["Ti", 0.1741, 0.5724, 0.8956], ["O", 0.0086, 0.9908, 0.6454], ["Ga", 0.5873, 0.6784, 0.8259], ["O", 0.1482, 0.8222, 0.6457], ["O", 0.1406, 0.989, 0.9065], ["Ti", 0.7929, 0.1491, 0.7808], ["Ti", 0.1392, 0.2799, 0.7857], ["O", 0.802, 0.6114, 0.7476], ["O", 0.5361, 0.9046, 0.9163], ["O", 0.7699, 0.6284, 0.8631], ["O", 0.8336, 0.1245, 0.8608], ["Ga", 0.0134, 0.3356, 0.6623], ["O", 0.6385, 0.7786, 0.7494], ["O", 0.0451, 0.6061, 0.764], ["O", 0.0289, 0.8127, 0.6907], ["O", 0.6953, 0.9666, 0.8014], ["O", 0.1359, 0.1745, 0.8654], ["Ti", 0.8622, 0.699, 0.7114], ["O", 0.0026, 0.9805, 0.959], ["Ga", 0.1172, 0.8313, 0.9257], ["Ga", 0.4544, 0.5413, 0.9215], ["Ga", 0.852, 0.2323, 0.7208], ["O", 0.4987, 0.9782, 0.6513], ["O", 0.9975, 0.4878, 0.6485], ["Ga", 0.3149, 0.5986, 0.7797], ["O", 0.3262, 0.0186, 0.6848], ["O", 0.8085, 0.6539, 0.9606], ["Ti", 0.6685, 0.3339, 0.8167], ["O", 0.7591, 0.7754, 0.6967], ["Ga", 0.6655, 0.9955, 0.9447], ["O", 0.2152, 0.8569, 0.9597], ["Ga", 0.0253, 0.0533, 0.9231], ["Ga", 0.795, 0.8, 0.8753], ["Ti", 0.5483, 0.0982, 0.6877], ["Ga", 0.7742, 0.7491, 0.767], ["Ti", 0.5038, 0.1797, 0.7645], ["O", 0.2606, 0.9917, 0.8462], ["O", 0.2375, 0.7333, 0.8116], ["Ga", 0.9786, 0.0398, 0.7266], ["O", 0.2651, 0.6853, 0.8618], ["Ti", 0.9106, 0.6953, 0.8265], ["O", 0.3342, 0.1725, 0.7556], ["Ga", 0.0768, 0.6746, 0.6748], ["Ti", 0.4756, 0.8968, 0.7907], ["Ti", 0.8454, 0.5184, 0.9354], ["Ti", 0.1324, 0.5594, 0.8338], ["Ga", 0.6092, 0.6453, 0.672], ["O", 0.0011, 0.4564, 0.9137], ["O", 0.8742, 0.1639, 0.6456], ["O", 0.4549, 0.384, 0.9052], ["O", 0.5127, 0.9966, 0.9634], ["Ti", 0.69, 0.0027, 0.8396], ["O", 0.0051, 0.2056, 0.9132], ["O", 0.6724, 0.368, 0.9625], ["O", 0.6475, 0.3109, 0.6473], ["O", 0.2978, 0.5408, 0.9115], ["Ti", 0.5189, 0.3419, 0.9406], ["O", 0.0305, 0.3299, 0.702], ["Ga", 0.764, 0.7673, 0.9383], ["O", 0.732, 0.2382, 0.6938], ["O", 0.5808, 0.057, 0.7692], ["O", 0.6541, 0.345, 0.7675], ["O", 0.1939, 0.8911, 0.7414], ["O", 0.0051, 0.6105, 0.8426], ["O", 0.6949, 0.8261, 0.6457], ["O", 0.3808, 0.1963, 0.9589], ["O", 0.9136, 0.5564, 0.6969], ["O", 0.8528, 0.0292, 0.6971], ["O", 0.9501, 0.682, 0.9168], ["O", 0.0892, 0.2017, 0.7467], ["Ti", 0.2823, 0.0572, 0.7245], ["O", 0.5098, 0.5212, 0.8484], ["Ga", 0.0164, 0.2353, 0.8717], ["O", 0.201, 0.1819, 0.8042], ["Ti", 0.1672, 0.7803, 0.7738], ["O", 0.6721, 0.8317, 0.8526], ["O", 0.3422, 0.9725, 0.7899], ["O", 0.0972, 0.4272, 0.8643], ["O", 0.9592, 0.8634, 0.8522], ["O", 0.8192, 0.6139, 0.6449], ["Ti", 0.6711, 0.8729, 0.717], ["Ga", 0.1222, 0.0079, 0.866], ["Ga", 0.8508, 0.9885, 0.6592], ["O", 0.4881, 0.1378, 0.7231], ["O", 0.8211, 0.1605, 0.9586], ["O", 0.4888, 0.4995, 0.6464], ["O", 0.6685, 0.5255, 0.6916], ["O", 0.346, 0.7664, 0.7634], ["O", 0.3648, 0.6969, 0.961], ["O", 0.3319, 0.375, 0.6994], ["Ga", 0.3252, 0.3429, 0.6619], ["O", 0.4964, 0.9467, 0.8341], ["O", 0.945, 0.4573, 0.9635], ["Ti", 0.7628, 0.4666, 0.6695], ["O", 0.0371, 0.7982, 0.7993], ["Ti", 0.4095, 0.789, 0.6748], ["Ti", 0.1573, 0.9798, 0.669], ["Ti", 0.3789, 0.8354, 0.9394], ["O", 0.1753, 0.4621, 0.8053], ["O", 0.5568, 0.9528, 0.7035], ["O", 0.6302, 0.3449, 0.8542]]}, "definitions": "The barrier for holes is the channel's valence edge less the insulator's, and that for electrons is the insulator's conduction edge less the channel's. By our own rule, the glass's valence edge passes over one filled level for every 20 anions, which in oxides usually puts it 0.2 to 0.7 eV under the highest, and with nitrogen can put it further. Its conduction edge passes over up to as many empty levels that are spread over fewer than ten atoms.", "run_times": ["r²SCAN and HSE06 on the channel's crystal (4 atoms): 11 s on 16 vCPUs (Intel Xeon).", "melt, quench and vibrations of the glass with PET-MAD, 6 runs (110 atoms): 2,395 to 4,242 s each on 4 vCPUs (AMD EPYC).", "r²SCAN relaxation of the glass in the DFT code, 6 runs (110 atoms): 220 to 949 s each on 16 vCPUs (AMD EPYC, Intel Xeon).", "levels of the glass in the DFT code, once with HSE06 and twice with dielectric-dependent PBE0, 6 runs (110 atoms): 337 to 811 s each on 16 vCPUs (AMD EPYC, Intel Xeon).", "melt and quench of the insulator on the channel with PET-MAD, 10 runs (298 atoms): 1,313 to 3,995 s each on 16 vCPUs (AMD EPYC).", "r²SCAN relaxation of the stack in the DFT code, 10 runs (388 atoms): 350 to 1,284 s each on 16 vCPUs (AMD EPYC, Intel Xeon)."]}